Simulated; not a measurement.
{"formula": "TaNi2Ru", "space_group": "P4/mmm", "property": "optical response and colour of a metal", "method": {"name": "r²SCAN", "program": "dft", "known_error": "In our tests on 21 metals, its reflectance near 633 nm missed the measured one by 4 percentage points in the median, but by 19 to 28 in copper, TiN and AuAl₂, and in an earlier test by 38 in VN."}, "notes": ["The spectrum is that of independent particles, without local fields or spin–orbit coupling. The free electrons' damping isn't calculated, but taken as 0.1 eV. The transitions between bands are smeared by 0.1 eV, and their lifetimes, which would smooth peaks and dips, are left out.", "A reflectance is a flat surface's at normal incidence, and the colour is that of its mirror reflection in daylight. They and ε are means over polarisations. The film is free-standing and has that mean ε, and the sunlight is AM1.5G. The sphere is far smaller than the wavelength, and a value for a range is a mean over photon energy.", "These are the figures of the magnetic order that is given, and can change much with that order. The plasma energy and colour can be far off if the moments are false.", "The lowest plasmon is taken as the first energy at which ε₁ rises through zero with an ε₂ under 2, or under 5 if that zero is sharp. The strongest peak of energy loss can lie far higher. Over 8 eV ε₁ often grazes zero, so the plasmon can be many eV wide, and another zero could have counted. Its energy hasn't been tested against measurement."], "caution": "The crystal's structure or ground state is in some doubt; see the notes after the results.", "structure": {"cell": {"a": 3.67, "c": 3.826}, "sites": [["Ta", "1a", 0, 0, 0], ["Ni", "2e", 0, 0.5, 0.5], ["Ru", "1c", 0.5, 0.5, 0]], "relaxed_in": "r²SCAN", "starting_structure": "a calculated one, made by putting other elements into a structure from the Materials Project or the Crystallography Open Database and relaxing it with the learned potential PET-OMat"}, "values": {"unscreened_plasma_energy_of_free_electrons_eV": 4.03, "least_unscreened_plasma_energy_over_polarisations_eV": 3.61, "polarisation_of_plasmon_and_onset": "along c", "lowest_plasmon_eV": 15.85, "interband_onset_eV": null, "reflectance_percent": {"450 nm": 61, "550 nm": 65, "633 nm": 65, "650 nm": 66}, "permittivity_at_633_nm": {"ε1": 2.3, "ε2": 45}, "interband_ε2": {"0.5 eV": 31, "0.75 eV": 34, "1 eV": 36, "1.25 eV": 35, "1.5 eV": 41, "2 eV": 43, "3 eV": 23, "5 eV": 11}, "colour_CIELAB": {"L*": 84, "a*": -1, "b*": 3, "C*": 3}, "sunlight_absorbed_by_an_opaque_piece_percent": 37, "daylight_through_a_10_nm_film_percent": 9, "width_of_hyperbolic_range_eV": 0.0, "absorption_of_a_small_sphere_in_water_um2_per_um3": {"400 to 700 nm": 8.4, "700 to 1350 nm": 2.3}, "mean_interband_ε2_from_800_to_2500_nm": 35}, "ground_state": {"method": "r²SCAN", "program": "dft", "energy_above_hull_meV_per_atom": 0, "magnetic_order": "ferromagnetic", "kind_of_order_is_decided_in_this_method": false}, "notes_on_the_results": {"notes": ["The free electrons' plasma energy is 4.03 eV (3.6 across c and 4.7 along c). The plasmon is given for light polarised along c, where the crystal conducts best. That polarisation's ε₁ first rises through zero at 0.85 eV, but with an ε₂ of 39 that is too damped to count as a plasmon. The lowest zero that is sharp, or has little loss, is the plasmon at 15.85 eV.", "Up to 8 eV, the mean ε₂ of the transitions between bands has a local peak of 63 at 1.7 eV. For light polarised along c, the ε₂ of the transitions between bands is already over 1 at 0.3 eV, the lowest energy that is looked at, so no onset is given. A clear window, in which it stays under 1 just above the plasmon, is looked for only where the plasmon lies under 5 eV.", "At 633 nm, by axis, ε is 4.7 + 49i across c and −2.6 + 37i along c.", "The absorption of a small sphere of it in water has no strong, clear peak between 0.5 and 5 eV, but rises to 46 μm² per μm³ by 5 eV. The sphere's plasmon needs ε₁ near −3.5 and a small ε₂.", "From 2.97 eV to 3.58 eV, ε₁ is negative for one polarisation and positive for another, and that is the widest of several such stretches. But to count as hyperbolic it has to be larger in size than ε₂ in both, and no such range is 0.05 eV wide. Within that stretch it comes nearest at 3.32 eV, where ε is −5.6 + 21i across c and 3.4 + 20i along c.", "The remaining notes are on the crystal's structure and ground state.", "The magnetic order is undecided, since the lowest states are too close to rank with confidence. DFT often gives a metal weak moments that the real one lacks, so this one's may not be real."]}, "run_times": {"this_property": ["r²SCAN single point with independent-particle optics (4 atoms, 3,888 k-points, 38 empty bands, spin-polarised): 18 min on 4 vCPUs (AMD EPYC)."]}}